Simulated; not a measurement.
{"series": "CF3CHCHC(CF3)O*, on the clean faces of conductors", "what_changes": "the face", "about": "These values are gathered from the members' own records, and the series may have further members that aren't given here. A pair of members is compared in the methods that have both. The methods disagree on it if two put it in opposite orders, each by more than any stated margin, and it's otherwise too close to tell if one is within that margin. Signs are counted likewise. A percentage is null where the mean size is within the margin. Agreement between methods doesn't show that they're right.", "quantities": [{"quantity": "the energy of CF3CHCHC(CF3)O(g) → CF3CHCHC(CF3)O*, in eV", "methods_and_checks": ["Plane-wave PAW DFT. rev-vdW-DF2 made the structures and vibrations, from starts that learned potentials proposed, and r²SCAN+rVV10, optB88-vdW and RPBE are single points on those structures. optB88-vdW is close kin to rev-vdW-DF2, so their agreement shows little, and RPBE has no dispersion, so it binds large fragments too weakly. A star marks what is adsorbed. Each fragment is alone in its cell on a clean face, where a film that grows is crowded and rough. Energies are electronic, with no zero-point energy unless they say so. Against 9 binding energies of H, O and small molecules on Ru, Rh and Ir, derived from measurements, the mean absolute error was 0.33 eV (29% of the mean size) in rev-vdW-DF2, 0.49 (43%) in r²SCAN+rVV10, 0.33 (29%) in optB88-vdW and 0.29 (25%) in RPBE. In rev-vdW-DF2, all of them were too strong. RPBE's error is mostly that of NH₃ and two alkanes, which it binds too weakly or not at all. In rev-vdW-DF2, 7 differences between them of over 0.2 eV (0.61 on average) were 25% off, and 100% had the right sign. So rev-vdW-DF2 missed our pass mark (0.2 eV and 25%, with differences under 50% off and 85% right in sign). Trends between faces are barely tested. No measured case had a halogen, a precursor or a large ligand, or was on Mo or a compound."], "members": [{"member": "θ-CuAl₂(001)", "rev-vdW-DF2": -3.29, "r²SCAN+rVV10": -3.5, "optB88-vdW": -3.53, "RPBE": -1.81}, {"member": "θ-CuAl₂(101)", "note": "It moves an atom of the slab by 0.97 Å, so it doesn't simply lie on the face as that was cut.", "rev-vdW-DF2": -2.24, "r²SCAN+rVV10": -2.52, "optB88-vdW": -2.42, "RPBE": -1.03}], "agreement": {"margin": 0.05, "all methods but RPBE": {"on_each_member's_sign": {"agree": 2, "disagree": 0}, "on_each_pair's_order": {"agree": 1, "disagree": 0}}, "all methods": {"on_each_member's_sign": {"agree": 2, "disagree": 0}, "on_each_pair's_order": {"agree": 1, "disagree": 0}}, "r²SCAN+rVV10 against rev-vdW-DF2": {"on_each_member's_sign": {"agree": 2, "disagree": 0}, "on_each_pair's_order": {"agree": 1, "disagree": 0}, "mean_difference": -0.245, "mean_absolute_difference_as_percent_of_the_mean_size": 8.9, "mean_absolute_difference_in_changes_between_members_as_percent_of_their_mean_size": 6.7}, "optB88-vdW against rev-vdW-DF2": {"on_each_member's_sign": {"agree": 2, "disagree": 0}, "on_each_pair's_order": {"agree": 1, "disagree": 0}, "mean_difference": -0.21, "mean_absolute_difference_as_percent_of_the_mean_size": 7.6, "mean_absolute_difference_in_changes_between_members_as_percent_of_their_mean_size": 5.7}, "RPBE against rev-vdW-DF2": {"on_each_member's_sign": {"agree": 2, "disagree": 0}, "on_each_pair's_order": {"agree": 1, "disagree": 0}, "mean_difference": 1.35, "mean_absolute_difference_as_percent_of_the_mean_size": 48.6, "mean_absolute_difference_in_changes_between_members_as_percent_of_their_mean_size": 25.7}}}]}